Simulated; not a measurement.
{"formula": "Mo0.75Ir0.25O2", "space_group": "P4_2/mnm", "property": "random alloy", "of": {"alloy": "Mo1-xIrxO2", "x": 0.25}, "method": {"name": "r²SCAN+U (U = 2.7 eV on Mo) on a special quasirandom cell of 60 atoms, at 0 K and without the entropy of mixing", "program": "The DFT code, and icet 4.0 for the arrangement", "known_error": "We have no test on such alloys, and in our tests on eight alloys of two metals, the mixing energy missed the measured or fitted one by 17 meV per atom on average, and by 48 in Cu–Au."}, "notes": ["r²SCAN+U can choose the wrong magnetic order for an end member, or give one to a crystal that really has none.", "Spin–orbit coupling is left out, though it is strong on Ir, and can change or remove the moments, and with them the order and any gap.", "The distances are means over each shared site's 6 nearest atoms.", "The formation energy is relative to fcc Ir, Mo's fitted energy and O₂'s fitted energy."], "caution": "Some of these results are doubtful; see the notes after them.", "values": {"mixing_energy_meV_per_atom": 9.2, "interaction_parameter_eV_per_shared_site": 0.148, "formation_energy_eV_per_atom": -1.792, "net_spin_moment_μB_per_atom": 0.42, "mean_sizes_of_spin_moments_in_atomic_spheres_μB": {"Ir": 0.31, "Mo": 1.18, "O": 0.08}, "density_g_per_cm3": 7.44, "volume_Å3_per_atom": 11.32, "volume_above_vegards_law_percent": 0.0, "mean_nearest_neighbour_distances_Å": {"Mo–O": 2.03, "Ir–O": 2.01}}, "structure": {"cell": {"a": 4.616, "c": 3.186}, "sites": [[{"Mo": 0.75, "Ir": 0.25}, "2a", 0, 0, 0], ["O", "4f", 0.3043, 0.3043, 0]], "relaxed_in": "r²SCAN+U", "starting_structure": "one between the relaxed MoO2 and IrO2, both begun in the structure of MoO2, which is a calculated one from the Materials Project"}, "ground_state": {"method": "r²SCAN+U", "program": "dft", "energy_above_hull_meV_per_atom": 9}, "notes_on_the_results": {"notes": ["The mixing energy takes the end members on the cell's own k-points, and would be 9.2 meV per atom with them on their usual meshes. In our tests on small cells of metals, the k-points left errors of up to 4 meV per atom in the mixing energy.", "The cell's spins were started in the ferromagnetic order that was found for MoO2, with its ions' orbitals filled as in the end members. No other start was tried, so a lower state may exist, and a real alloy's spins may be disordered. The mixing energy is taken from each end member's own lowest state, which for IrO2 has no moments.", "Of its spins, 5 of the 5 on Ir ended against the net moment, and none had turned over.", "The cell comes out as a metal with its U, which suits insulators: a U favours moments, and an order of charges or orbitals that would open a gap can be missed.", "The structure is the supercell's average, in MoO2's symmetry, and the atoms lie up to 0.04 Å from its sites. A learned potential took the relaxation's first steps, and DFT finished it."]}, "run_times": {"this_property": ["r²SCAN+U single point, 32 runs: from 3 s (6 atoms, 72 k-points, spin-polarised, light settings) to 52 s (24 atoms, 324 k-points, spin-polarised) on 4 vCPUs, summing to 6.0 min.", "r²SCAN+U single point, 4 runs (spin-polarised): from 5 s (6 atoms, 1,296 k-points) to 19 s (24 atoms, 324 k-points) on 16 vCPUs (AMD EPYC), summing to 38 s.", "r²SCAN+U search for the lowest filling of the orbitals, 3 runs (6 atoms, 54 k-points, spin-polarised, light settings): 5 s to 1.7 min each on 4 vCPUs (Intel Xeon), summing to 2.0 min.", "r²SCAN+U relaxation, 3 runs (6 atoms, spin-polarised): from 12 s (512 k-points, 3 steps) to 19 s (192 k-points, 5 steps) on 4 vCPUs, summing to 50 s.", "r²SCAN+U relaxation, 4 runs (spin-polarised): from 8 s (12 atoms, 175 k-points, 7 steps) to 18 s (24 atoms, 128 k-points, 7 steps) on 16 vCPUs (AMD EPYC), summing to 48 s.", "r²SCAN+U single point with band energies, 2 runs (6 atoms, 1,296 k-points, spin-polarised): 13 s (bands at 15 k-points) and 33 s (bands at 282 k-points) on 4 vCPUs.", "The learned potential PET-MAD, first guess at the structure, which DFT may not use (6 atoms): 9 s on 4 vCPUs (Intel Xeon).", "r²SCAN single point, 10 runs: from 4 s (6 atoms, 432 k-points, light settings) to 18 s (12 atoms, 216 k-points, spin-polarised, light settings) on 4 vCPUs, summing to 94 s.", "r²SCAN single point, 2 runs: 4 s (12 atoms, 216 k-points, spin-polarised, light settings) and 14 s (6 atoms, 1,680 k-points) on 16 vCPUs (AMD EPYC).", "r²SCAN relaxation, 2 runs (6 atoms, 588 k-points, spin-polarised): 7 s (5 steps) and 7 s (6 steps) on 16 vCPUs (AMD EPYC).", "r²SCAN single point with band energies (6 atoms, 1,408 k-points, bands at 312 k-points): 11 s on 4 vCPUs (AMD EPYC).", "The learned potential PET-OMat, relaxations of the shaken end members, with the choice of their supercell (60 atoms): 30 s on 4 vCPUs (Intel Xeon).", "icet and the learned potential PET-OMat, search for a special quasirandom structure, and its relaxation to start DFT from (60 atoms): 19 s on 4 vCPUs (Intel Xeon).", "r²SCAN+U relaxation (60 atoms, 60 k-points, spin-polarised, 4 steps): 3.5 min on 16 vCPUs (AMD EPYC).", "r²SCAN+U single point, 2 runs (spin-polarised): 26 s (6 atoms, 1,680 k-points) and 6.4 min (60 atoms, 168 k-points) on 16 vCPUs (AMD EPYC).", "Together these used 4.1 vCPU-hours.", "Its runs, timed or not, include those on its pure end members."]}}